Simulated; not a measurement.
{"material": "AuSn on GaAs(001)", "family": "metallic compounds on III–V and II–VI semiconductors", "design": {"semiconductor": "GaAs", "face": "(001)", "contact": "AuSn"}, "name": "AuSn on GaAs(001)", "semiconductor": "GaAs", "semiconductor_face": "(001)", "contact": "AuSn", "contact_structure": "relaxed from COD 1510301", "contact_space_group": "P6_3/mmc", "spin": "none, so any magnetic order is left out", "terminating_element": null, "segregated_element": null, "method": "Periodic cells of alternating semiconductor and contact, each with two interfaces and its own orientation of the contact, which takes the strain. The learned potential PET-MAD chose each cell's endings and arrangement. Our DFT code then relaxed all but the semiconductor's middle in r²SCAN (PAW, 480 eV). A barrier joins r²SCAN's Fermi level to the bulk's HSE06 band edges through the electrostatic potential in that middle, with spin–orbit coupling in the valence edge. It and the interface energy are means of the cell's two interfaces. The interface energy is against the bulk semiconductor and the strained contact, whose strain energy is the learned potential's, at the chemical potentials given, which are in the middle of any range that is left free, and against the pure element for any added atoms. That with no reservoir has each cell at the potentials that favour it least, of those that the two crystals allow. A relaxation has settled once its forces are under 0.12 eV/Å and the next step promises under 0.03 eV, or once they are under 0.35 eV/Å and two steps have gained under 0.03 eV.", "check_against_measurements": {"summary": "This method failed its comparison with measurements on such contacts. Against 47 published barriers of cleanly laid contacts on III–V crystals, nearly all pure metals and two on an antimony-covered face, it was 0.30 eV off (root mean square), and 0.19 eV too low on average. The difference between two contacts on one crystal was 0.22 eV off, which is worse than the 0.17 eV of predicting none, though the difference between two semiconductors under one metal did beat that. These compounds, the ordered alloys and interface energies are unchecked. So these values are this method's, and aren't known to be a real contact's.", "properties": {}}, "notes": ["arsenic's chemical potential is against its layers as r²SCAN relaxed them, which lie much further apart than in grey arsenic", "every interface is clean and at 0 K; the search lets the outer 3 to 4 Å of each crystal mix, which for a reactive metal can take up most or all of the contact, as that may be only 11 Å thick", "the search is short and can miss the lowest arrangement, and the barriers have no image lowering or band bending", "the k-mesh is shifted to leave out the zone's centre, so states at a band's very edge aren't sampled; a negative barrier means that the Fermi level lies in the band, and its size is rough", "VASP supplied the band edges' small steps from the k-mesh to the true extrema, and the spin–orbit shift"], "caution": "Some of these results are doubtful; see the notes after them.", "electron_barrier_eV": 0.61, "hole_barrier_eV": 0.62, "hse06_band_gap_eV": 1.23, "interface_energy_J_per_m2": 0.72, "interface_energy_with_no_reservoir_J_per_m2": 0.96, "values_are": "means over the cells", "cells_without_a_result": 0, "barrier_standard_error_eV": 0.08, "barrier_standard_error_is": "from the 0.14 eV by which such a contact's cells usually scatter", "chemical_potentials_against_the_elements_eV": {"Ga": -0.45, "As": -0.45, "Au": -0.19, "Sn": -0.19}, "cells": [{"contact_face": "(10-11)", "contact_strains_percent": [-2.9, -6.2], "area_angstrom2": 80.4, "formula": "As40Au25Ga40Sn29", "electron_barrier_eV": 0.71, "hole_barrier_eV": 0.52, "interface_energy_J_per_m2": 0.61, "rough_electron_barriers_at_the_semiconductors_upper_and_lower_faces_from_the_field_in_its_middle_eV": [0.82, 0.6], "k_mesh": [4, 4, 1], "largest_force_eV_per_angstrom": 0.067, "relaxation_settled": true, "thickest_mixed_layer_angstrom": 0.0, "contact_atoms": 54, "contact_atoms_over_3.6_angstrom_from_the_semiconductors": 42, "structure_from_the_learned_potential": {"lattice_angstrom": [[4.01, 8.019, 0.0], [-8.019, 4.01, 0.0], [-0.391, -1.711, 39.01]], "species": ["Au", "Au", "Au", "Au", "Sn", "Sn", "Sn", "Sn", "Sn", "As", "As", "As", "As", "As", "Ga", "Ga", "Ga", "Ga", "Ga", "As", "As", "As", "As", "As", "Ga", "Ga", "Ga", "Ga", "Ga", "As", "As", "As", "As", "As", "Ga", "Ga", "Ga", "Ga", "Ga", "As", "As", "As", "As", "As", "Ga", "Ga", "Ga", "Ga", "Ga", "As", "As", "As", "As", "As", "Ga", "Ga", "Ga", "Ga", "Ga", "As", "As", "As", "As", "As", "Ga", "Ga", "Ga", "Ga", "Ga", "As", "As", "As", "As", "As", "Ga", "Ga", "Ga", "Ga", "Ga", "As", "As", "As", "As", "As", "Ga", "Ga", "Ga", "Ga", "Ga", "Au", "Sn", "Sn", "Sn", "Au", "Au", "Sn", "Sn", "Sn", "Au", "Au", "Au", "Sn", "Sn", "Sn", "Au", "Au", "Au", "Sn", "Sn", "Sn", "Au", "Au", "Au", "Sn", "Sn", "Sn", "Au", "Au", "Au", "Sn", "Sn", "Sn", "Au", "Au", "Au", "Sn", "Sn", "Sn", "Au", "Au", "Au", "Sn", "Sn", "Sn"], "cartesian_positions_angstrom": [[-1.965, 8.148, -14.826], [-5.98, 7.272, -14.8], [-1.753, 0.748, -14.616], [-2.163, 3.739, -14.506], [0.103, 8.134, -13.116], [-7.566, 4.074, -13.133], [-4.004, 7.946, -13.108], [-4.46, 4.025, -13.108], [0.055, 3.894, -13.073], [0.041, 6.021, -11.443], [-4.023, 10.03, -11.437], [-0.064, 10.059, -11.32], [-4.021, 5.987, -11.336], [0.044, 1.96, -11.274], [-1.969, 5.989, -9.973], [2.013, 6.033, -9.968], [-2.06, 9.979, -9.923], [-2.025, 2.004, -9.934], [-5.995, 6.046, -9.86], [-1.99, 4.008, -8.527], [-2.013, 7.981, -8.522], [1.999, 8.015, -8.526], [-6.019, 3.99, -8.519], [2.018, 4.052, -8.5], [-0.003, 8.012, -7.097], [-4.01, 4.0, -7.1], [0.005, 4.016, -7.086], [-4.004, 8.016, -7.076], [-8.019, 4.012, -7.093], [-4.007, 1.998, -5.68], [-4.012, 6.003, -5.676], [-4.006, 10.027, -5.673], [0.0, 2.005, -5.677], [-0.002, 6.016, -5.671], [2.005, 6.015, -4.253], [-2.005, 2.005, -4.253], [-2.005, 6.015, -4.253], [-2.005, 10.024, -4.253], [-6.015, 6.015, -4.253], [2.005, 8.019, -2.835], [-2.005, 4.01, -2.835], [-2.005, 8.019, -2.835], [-6.015, 4.01, -2.835], [2.005, 4.01, -2.835], [-4.01, 8.019, -1.418], [4.01, 8.019, -1.418], [0.0, 4.01, -1.418], [0.0, 8.019, -1.418], [-4.01, 4.01, -1.418], [-4.01, 10.024, 0.0], [0.0, 2.005, 0.0], [0.0, 6.015, 0.0], [-4.01, 2.005, 0.0], [-4.01, 6.015, 0.0], [-2.005, 6.015, 1.418], [-2.005, 10.024, 1.418], [-6.015, 6.015, 1.418], [2.005, 6.015, 1.418], [-2.005, 2.005, 1.418], [-2.005, 8.019, 2.835], [-6.015, 4.01, 2.835], [2.005, 4.01, 2.835], [2.005, 8.019, 2.835], [-2.005, 4.01, 2.835], [0.0, 4.01, 4.253], [0.0, 8.019, 4.253], [-4.01, 4.01, 4.253], [-4.01, 8.019, 4.253], [0.0, 0.0, 4.253], [-0.011, 6.01, 5.643], [-3.971, 2.017, 5.703], [-4.072, 5.995, 5.655], [-3.949, 10.04, 5.658], [-0.033, 2.0, 5.711], [-2.059, 5.944, 7.012], [2.039, 6.048, 6.993], [-1.95, 10.08, 7.125], [-6.055, 5.966, 7.131], [-2.006, 2.028, 7.212], [-1.99, 7.957, 8.369], [1.964, 4.06, 8.407], [2.008, 7.948, 8.55], [-2.011, 4.086, 8.634], [-5.998, 4.019, 8.687], [-4.011, 8.222, 9.676], [-0.051, 7.269, 9.716], [0.074, 4.779, 9.823], [-4.047, 11.776, 10.072], [-3.982, 4.334, 10.179], [-3.463, 9.753, 11.577], [-4.707, 6.678, 11.88], [-0.743, 1.685, 11.903], [-0.748, 8.537, 11.941], [0.701, 4.042, 12.15], [-3.337, 2.909, 12.194], [2.177, 6.194, 12.836], [-5.916, 3.472, 12.933], [-1.744, 4.999, 12.908], [-2.687, 7.476, 13.587], [1.426, 8.632, 13.755], [-6.654, 5.92, 13.847], [-3.304, 2.819, 15.315], [0.694, 4.134, 15.356], [-3.338, 9.49, 15.335], [-1.875, 5.212, 15.711], [2.093, 6.515, 15.704], [-5.874, 3.872, 15.766], [-4.405, 6.26, 15.685], [-0.499, 7.583, 15.614], [-0.462, 0.829, 15.754], [-1.199, 9.642, 17.283], [-1.164, 2.983, 17.277], [-5.112, 8.356, 17.311], [-1.952, 5.277, 18.656], [2.083, 6.594, 18.695], [-5.911, 3.929, 18.708], [-0.467, 7.587, 19.026], [-0.456, 0.894, 19.0], [-4.497, 6.305, 19.066], [-3.006, 8.63, 19.276], [-3.046, 1.934, 19.088], [0.952, 3.271, 19.128], [-3.757, 4.184, 20.635], [0.14, 5.443, 20.634], [-3.765, 10.861, 20.699], [-0.323, 7.425, 22.478], [-0.627, 0.775, 22.529], [-4.433, 6.37, 22.178], [-3.201, 1.762, 21.827], [0.854, 3.111, 21.997], [-2.818, 8.68, 22.335], [-5.608, 3.179, 22.696], [-1.704, 4.166, 22.621], [2.456, 5.441, 22.317]]}, "structure_relaxed_in_r2scan": {"lattice_angstrom": [[4.01, 8.019, 0.0], [-8.019, 4.01, 0.0], [-0.34, -1.695, 38.937]], "species": ["Au", "Au", "Au", "Au", "Sn", "Sn", "Sn", "Sn", "Sn", "As", "As", "As", "As", "As", "Ga", "Ga", "Ga", "Ga", "Ga", "As", "As", "As", "As", "As", "Ga", "Ga", "Ga", "Ga", "Ga", "As", "As", "As", "As", "As", "Ga", "Ga", "Ga", "Ga", "Ga", "As", "As", "As", "As", "As", "Ga", "Ga", "Ga", "Ga", "Ga", "As", "As", "As", "As", "As", "Ga", "Ga", "Ga", "Ga", "Ga", "As", "As", "As", "As", "As", "Ga", "Ga", "Ga", "Ga", "Ga", "As", "As", "As", "As", "As", "Ga", "Ga", "Ga", "Ga", "Ga", "As", "As", "As", "As", "As", "Ga", "Ga", "Ga", "Ga", "Ga", "Au", "Sn", "Sn", "Sn", "Au", "Au", "Sn", "Sn", "Sn", "Au", "Au", "Au", "Sn", "Sn", "Sn", "Au", "Au", "Au", "Sn", "Sn", "Sn", "Au", "Au", "Au", "Sn", "Sn", "Sn", "Au", "Au", "Au", "Sn", "Sn", "Sn", "Au", "Au", "Au", "Sn", "Sn", "Sn", "Au", "Au", "Au", "Sn", "Sn", "Sn"], "cartesian_positions_angstrom": [[-1.966, 8.21, -14.803], [-5.979, 7.243, -14.767], [-1.779, 0.769, -14.58], [-2.184, 3.743, -14.526], [0.093, 8.137, -13.071], [-7.563, 4.052, -13.146], [-4.0, 7.96, -13.076], [-4.457, 4.025, -13.087], [0.035, 3.885, -13.067], [0.036, 6.015, -11.433], [-4.022, 10.042, -11.413], [-0.045, 10.075, -11.292], [-4.003, 5.987, -11.328], [0.041, 1.942, -11.279], [-1.964, 5.986, -9.967], [2.012, 6.038, -9.963], [-2.055, 9.981, -9.921], [-2.008, 1.996, -9.929], [-5.993, 6.046, -9.878], [-1.988, 4.002, -8.519], [-2.01, 7.983, -8.515], [2.0, 8.016, -8.511], [-6.019, 3.995, -8.514], [2.014, 4.048, -8.501], [-0.004, 8.012, -7.093], [-4.01, 4.0, -7.101], [0.006, 4.014, -7.087], [-4.004, 8.014, -7.081], [-8.016, 4.012, -7.09], [-4.007, 1.999, -5.677], [-4.013, 6.005, -5.675], [-4.006, 10.025, -5.673], [0.001, 2.006, -5.673], [-0.001, 6.014, -5.669], [2.005, 6.015, -4.253], [-2.005, 2.005, -4.253], [-2.005, 6.015, -4.253], [-2.005, 10.024, -4.253], [-6.015, 6.015, -4.253], [2.005, 8.019, -2.835], [-2.005, 4.01, -2.835], [-2.005, 8.019, -2.835], [-6.015, 4.01, -2.835], [2.005, 4.01, -2.835], [-4.01, 8.019, -1.418], [4.01, 8.019, -1.418], [0.0, 4.01, -1.418], [0.0, 8.019, -1.418], [-4.01, 4.01, -1.418], [-4.01, 10.024, 0.0], [0.0, 2.005, 0.0], [0.0, 6.015, 0.0], [-4.01, 2.005, 0.0], [-4.01, 6.015, 0.0], [-2.005, 6.015, 1.418], [-2.005, 10.024, 1.418], [-6.015, 6.015, 1.418], [2.005, 6.015, 1.418], [-2.005, 2.005, 1.418], [-2.005, 8.019, 2.835], [-6.015, 4.01, 2.835], [2.005, 4.01, 2.835], [2.005, 8.019, 2.835], [-2.005, 4.01, 2.835], [0.0, 4.01, 4.253], [0.0, 8.019, 4.253], [-4.01, 4.01, 4.253], [-4.01, 8.019, 4.253], [0.0, 0.0, 4.253], [-0.016, 6.01, 5.643], [-3.973, 2.012, 5.693], [-4.07, 5.996, 5.65], [-3.958, 10.036, 5.653], [-0.03, 1.999, 5.701], [-2.065, 5.944, 7.016], [2.032, 6.041, 6.998], [-1.958, 10.059, 7.111], [-6.05, 5.965, 7.124], [-2.006, 2.009, 7.198], [-2.007, 7.956, 8.376], [1.954, 4.046, 8.414], [2.009, 7.953, 8.541], [-2.0, 4.06, 8.612], [-5.992, 4.0, 8.642], [-4.028, 8.24, 9.702], [-0.052, 7.256, 9.704], [0.062, 4.767, 9.838], [-4.031, 11.779, 10.05], [-3.974, 4.246, 10.129], [-3.438, 9.78, 11.565], [-4.656, 6.501, 11.819], [-0.72, 1.653, 11.895], [-0.727, 8.51, 11.952], [0.657, 4.078, 12.199], [-3.312, 2.891, 12.208], [2.229, 6.159, 12.914], [-5.889, 3.478, 12.954], [-1.788, 5.027, 13.0], [-2.756, 7.531, 13.563], [1.443, 8.604, 13.756], [-6.591, 5.958, 13.812], [-3.322, 2.849, 15.305], [0.699, 4.141, 15.383], [-3.391, 9.502, 15.374], [-1.887, 5.238, 15.812], [2.046, 6.56, 15.813], [-5.902, 3.902, 15.793], [-4.411, 6.281, 15.678], [-0.546, 7.606, 15.541], [-0.454, 0.863, 15.676], [-1.229, 9.646, 17.251], [-1.141, 2.961, 17.258], [-5.124, 8.351, 17.325], [-1.962, 5.265, 18.695], [2.068, 6.604, 18.742], [-5.943, 3.96, 18.715], [-0.49, 7.608, 19.018], [-0.515, 0.938, 19.078], [-4.533, 6.339, 19.131], [-3.013, 8.646, 19.237], [-3.092, 1.979, 19.009], [0.918, 3.31, 19.105], [-3.741, 4.198, 20.625], [0.136, 5.48, 20.634], [-3.761, 10.858, 20.654], [-0.26, 7.492, 22.456], [-0.558, 0.774, 22.55], [-4.43, 6.383, 22.181], [-3.072, 1.769, 21.725], [0.882, 3.118, 21.949], [-2.792, 8.676, 22.26], [-5.554, 3.167, 22.625], [-1.659, 4.215, 22.603], [2.476, 5.433, 22.294]]}}, {"contact_face": "(10-10)", "contact_strains_percent": [1.1, -2.3], "area_angstrom2": 96.5, "formula": "As54Au25Ga48Sn31", "electron_barrier_eV": 0.53, "hole_barrier_eV": 0.69, "interface_energy_J_per_m2": 0.82, "k_mesh": [6, 2, 1], "largest_force_eV_per_angstrom": 0.053, "relaxation_settled": true, "thickest_mixed_layer_angstrom": 0.0, "contact_atoms": 56, "contact_atoms_over_3.6_angstrom_from_the_semiconductors": 44, "structure_from_the_learned_potential": {"lattice_angstrom": [[4.01, 4.01, 0.0], [-12.029, 12.029, 0.0], [0.006, -2.013, 38.833]], "species": ["Au", "Au", "Au", "Sn", "Au", "Au", "Au", "Au", "Au", "Sn", "Sn", "Sn", "Sn", "Sn", "Sn", "As", "As", "As", "As", "As", "As", "Ga", "Ga", "Ga", "Ga", "Ga", "Ga", "As", "As", "As", "As", "As", "As", "Ga", "Ga", "Ga", "Ga", "Ga", "Ga", "As", "As", "As", "As", "As", "As", "Ga", "Ga", "Ga", "Ga", "Ga", "Ga", "As", "As", "As", "As", "As", "As", "Ga", "Ga", "Ga", "Ga", "Ga", "Ga", "As", "As", "As", "As", "As", "As", "Ga", "Ga", "Ga", "Ga", "Ga", "Ga", "As", "As", "As", "As", "As", "As", "Ga", "Ga", "Ga", "Ga", "Ga", "Ga", "As", "As", "As", "As", "As", "As", "Ga", "Ga", "Ga", "Ga", "Ga", "Ga", "As", "As", "As", "As", "As", "As", "Ga", "Ga", "Ga", "Ga", "Ga", "Ga", "As", "As", "As", "As", "As", "As", "Sn", "Sn", "Sn", "Sn", "Sn", "Sn", "Sn", "Au", "Au", "Au", "Au", "Au", "Au", "Sn", "Au", "Au", "Au", "Sn", "Sn", "Sn", "Sn", "Sn", "Sn", "Sn", "Sn", "Au", "Au", "Au", "Au", "Au", "Au", "Au", "Au", "Sn", "Sn", "Sn", "Sn", "Sn", "Sn", "Sn", "Sn"], "cartesian_positions_angstrom": [[0.521, 8.177, -15.581], [3.548, 4.994, -15.823], [-2.257, 11.282, -16.846], [-4.226, 13.724, -15.685], [-3.664, 7.179, -15.636], [-0.569, 3.78, -15.483], [-10.133, 11.769, -14.823], [-6.024, 11.604, -14.894], [-5.88, 8.556, -14.355], [-8.057, 12.008, -13.12], [-0.517, 8.074, -13.096], [3.646, 4.07, -13.162], [-8.068, 7.914, -12.997], [0.613, 4.025, -13.107], [-3.52, 7.991, -12.989], [-8.05, 14.048, -11.403], [-3.983, 9.961, -11.248], [-8.087, 10.009, -11.346], [-3.992, 5.984, -11.331], [0.017, 6.03, -11.438], [0.03, 2.034, -11.413], [-6.065, 9.994, -9.918], [-6.066, 14.049, -9.93], [-10.03, 13.994, -9.947], [-5.975, 6.055, -9.866], [-1.961, 5.942, -9.946], [-1.992, 2.072, -9.987], [-6.039, 12.026, -8.534], [-6.014, 8.033, -8.465], [2.008, 4.026, -8.587], [-1.978, 7.99, -8.544], [-10.041, 12.024, -8.505], [-1.982, 3.996, -8.491], [-4.036, 12.029, -7.081], [-3.976, 8.018, -7.086], [-8.031, 12.028, -7.086], [3.983, 4.018, -7.102], [0.038, 4.008, -7.099], [0.004, 8.009, -7.086], [-8.024, 10.024, -5.674], [-8.024, 14.04, -5.682], [-4.007, 6.008, -5.678], [-4.007, 10.021, -5.675], [0.002, 2.005, -5.679], [0.005, 6.007, -5.676], [-6.015, 6.015, -4.253], [-6.015, 10.024, -4.253], [-2.005, 2.005, -4.253], [-2.005, 6.015, -4.253], [-10.024, 10.024, -4.253], [-10.024, 14.034, -4.253], [-6.015, 8.019, -2.835], [-6.015, 12.029, -2.835], [-2.005, 4.01, -2.835], [-2.005, 8.019, -2.835], [-10.024, 12.029, -2.835], [2.005, 4.01, -2.835], [-4.01, 4.01, -1.418], [-4.01, 8.019, -1.418], [0.0, 0.0, -1.418], [0.0, 4.01, -1.418], [-8.019, 8.019, -1.418], [-8.019, 12.029, -1.418], [-4.01, 6.015, 0.0], [-4.01, 10.024, 0.0], [0.0, 2.005, 0.0], [0.0, 6.015, 0.0], [-8.019, 10.024, 0.0], [-8.019, 14.034, 0.0], [-2.005, 2.005, 1.418], [-2.005, 6.015, 1.418], [-10.024, 10.024, 1.418], [2.005, 2.005, 1.418], [-6.015, 6.015, 1.418], [-6.015, 10.024, 1.418], [-2.005, 4.01, 2.835], [-2.005, 8.019, 2.835], [-10.024, 12.029, 2.835], [2.005, 4.01, 2.835], [-6.015, 8.019, 2.835], [-6.015, 12.029, 2.835], [0.0, 0.0, 4.253], [0.0, 4.01, 4.253], [-8.019, 8.019, 4.253], [-8.019, 12.029, 4.253], [-4.01, 4.01, 4.253], [-4.01, 8.019, 4.253], [-0.001, 2.009, 5.669], [-0.002, 6.016, 5.679], [-8.02, 10.023, 5.685], [-8.011, 14.026, 5.672], [-4.008, 6.012, 5.674], [-4.022, 10.028, 5.673], [-10.021, 14.026, 7.069], [-2.002, 2.026, 7.087], [-2.014, 10.035, 7.074], [-6.016, 14.013, 7.106], [-6.016, 10.042, 7.108], [-2.007, 6.012, 7.095], [2.034, 4.007, 8.48], [-10.054, 12.028, 8.503], [-6.003, 8.018, 8.515], [-2.039, 8.036, 8.499], [-6.009, 12.025, 8.571], [-1.999, 4.015, 8.54], [-8.078, 12.025, 9.921], [3.998, 4.005, 9.945], [0.066, 4.001, 9.898], [-4.06, 4.053, 9.898], [-7.966, 8.01, 9.964], [-4.02, 8.027, 9.956], [-8.04, 14.019, 11.367], [0.04, 2.015, 11.367], [0.017, 6.033, 11.276], [-8.021, 10.033, 11.361], [-3.98, 10.011, 11.419], [-4.022, 6.019, 11.38], [-2.001, 2.615, 12.961], [-6.041, 13.598, 13.085], [-6.019, 10.528, 13.105], [-1.935, 5.622, 13.041], [-10.007, 13.964, 13.182], [-1.974, 9.938, 13.215], [1.393, 4.437, 14.844], [-6.827, 8.226, 14.477], [-9.926, 11.743, 14.726], [-1.575, 7.715, 14.778], [-0.882, 2.296, 16.021], [-7.351, 13.466, 15.78], [-4.351, 10.33, 15.948], [-4.257, 7.634, 15.42], [-1.08, 5.124, 15.884], [-7.338, 10.715, 15.63], [1.966, 2.099, 16.299], [-4.924, 12.846, 16.793], [4.096, 3.886, 16.967], [0.63, 7.397, 16.576], [-1.767, 9.608, 16.962], [-8.565, 12.262, 18.078], [0.558, 3.031, 18.544], [-2.644, 5.945, 18.243], [-5.469, 9.213, 18.264], [0.947, 0.317, 19.582], [-1.836, 3.687, 19.75], [-4.968, 6.849, 19.732], [-8.255, 9.685, 19.323], [2.84, 2.488, 20.065], [0.14, 5.788, 18.776], [-2.729, 8.528, 19.261], [-6.23, 11.616, 19.523], [-6.596, 13.879, 21.102], [2.214, 5.085, 21.002], [-0.349, 7.588, 20.921], [-3.64, 11.131, 20.32], [1.904, 0.857, 22.248], [-1.238, 4.253, 22.415], [-4.461, 7.792, 22.337], [-7.64, 10.825, 21.976]]}, "structure_relaxed_in_r2scan": {"lattice_angstrom": [[4.01, 4.01, 0.0], [-12.029, 12.029, 0.0], [-0.186, -1.754, 38.775]], "species": ["Au", "Au", "Au", "Sn", "Au", "Au", "Au", "Au", "Au", "Sn", "Sn", "Sn", "Sn", "Sn", "Sn", "As", "As", "As", "As", "As", "As", "Ga", "Ga", "Ga", "Ga", "Ga", "Ga", "As", "As", "As", "As", "As", "As", "Ga", "Ga", "Ga", "Ga", "Ga", "Ga", "As", "As", "As", "As", "As", "As", "Ga", "Ga", "Ga", "Ga", "Ga", "Ga", "As", "As", "As", "As", "As", "As", "Ga", "Ga", "Ga", "Ga", "Ga", "Ga", "As", "As", "As", "As", "As", "As", "Ga", "Ga", "Ga", "Ga", "Ga", "Ga", "As", "As", "As", "As", "As", "As", "Ga", "Ga", "Ga", "Ga", "Ga", "Ga", "As", "As", "As", "As", "As", "As", "Ga", "Ga", "Ga", "Ga", "Ga", "Ga", "As", "As", "As", "As", "As", "As", "Ga", "Ga", "Ga", "Ga", "Ga", "Ga", "As", "As", "As", "As", "As", "As", "Sn", "Sn", "Sn", "Sn", "Sn", "Sn", "Sn", "Au", "Au", "Au", "Au", "Au", "Au", "Sn", "Au", "Au", "Au", "Sn", "Sn", "Sn", "Sn", "Sn", "Sn", "Sn", "Sn", "Au", "Au", "Au", "Au", "Au", "Au", "Au", "Au", "Sn", "Sn", "Sn", "Sn", "Sn", "Sn", "Sn", "Sn"], "cartesian_positions_angstrom": [[0.709, 8.419, -15.374], [3.364, 4.933, -15.896], [-1.796, 9.679, -15.774], [-4.403, 14.037, -15.672], [-3.475, 7.349, -15.74], [-0.545, 3.684, -15.445], [-10.179, 12.175, -14.753], [-6.037, 11.644, -14.868], [-5.843, 8.409, -14.557], [-8.041, 12.079, -13.091], [-0.51, 8.064, -12.977], [3.61, 4.091, -13.115], [-8.006, 7.947, -13.079], [0.592, 4.053, -13.046], [-3.512, 7.987, -12.977], [-8.036, 14.086, -11.367], [-4.005, 10.001, -11.296], [-8.076, 10.022, -11.382], [-4.018, 6.019, -11.267], [0.004, 6.021, -11.336], [0.006, 2.052, -11.365], [-6.068, 10.014, -9.951], [-6.032, 14.045, -9.935], [-10.034, 13.999, -9.939], [-6.022, 6.066, -9.869], [-1.991, 5.956, -9.899], [-1.998, 2.074, -9.934], [-6.034, 12.027, -8.53], [-6.03, 8.055, -8.471], [2.01, 4.021, -8.552], [-1.998, 8.013, -8.517], [-10.033, 12.022, -8.497], [-1.997, 4.006, -8.447], [-4.037, 12.036, -7.085], [-3.998, 8.027, -7.088], [-8.024, 12.031, -7.09], [3.992, 4.013, -7.098], [0.034, 4.01, -7.086], [-0.015, 8.021, -7.072], [-8.025, 10.029, -5.67], [-8.022, 14.038, -5.675], [-4.012, 6.022, -5.669], [-4.01, 10.03, -5.67], [0.004, 2.003, -5.672], [0.002, 6.012, -5.666], [-6.015, 6.015, -4.253], [-6.015, 10.024, -4.253], [-2.005, 2.005, -4.253], [-2.005, 6.015, -4.253], [-10.024, 10.024, -4.253], [-10.024, 14.034, -4.253], [-6.015, 8.019, -2.835], [-6.015, 12.029, -2.835], [-2.005, 4.01, -2.835], [-2.005, 8.019, -2.835], [-10.024, 12.029, -2.835], [2.005, 4.01, -2.835], [-4.01, 4.01, -1.418], [-4.01, 8.019, -1.418], [0.0, 0.0, -1.418], [0.0, 4.01, -1.418], [-8.019, 8.019, -1.418], [-8.019, 12.029, -1.418], [-4.01, 6.015, 0.0], [-4.01, 10.024, 0.0], [0.0, 2.005, 0.0], [0.0, 6.015, 0.0], [-8.019, 10.024, 0.0], [-8.019, 14.034, 0.0], [-2.005, 2.005, 1.418], [-2.005, 6.015, 1.418], [-10.024, 10.024, 1.418], [2.005, 2.005, 1.418], [-6.015, 6.015, 1.418], [-6.015, 10.024, 1.418], [-2.005, 4.01, 2.835], [-2.005, 8.019, 2.835], [-10.024, 12.029, 2.835], [2.005, 4.01, 2.835], [-6.015, 8.019, 2.835], [-6.015, 12.029, 2.835], [0.0, 0.0, 4.253], [0.0, 4.01, 4.253], [-8.019, 8.019, 4.253], [-8.019, 12.029, 4.253], [-4.01, 4.01, 4.253], [-4.01, 8.019, 4.253], [-0.013, 2.011, 5.659], [-0.018, 6.016, 5.668], [-8.024, 10.021, 5.678], [-8.016, 14.024, 5.664], [-4.025, 6.012, 5.668], [-4.034, 10.028, 5.67], [-10.031, 14.025, 7.054], [-2.02, 2.028, 7.073], [-2.029, 10.029, 7.074], [-6.02, 13.995, 7.096], [-6.029, 10.025, 7.113], [-2.026, 6.009, 7.089], [2.021, 4.01, 8.447], [-10.071, 12.021, 8.463], [-6.025, 8.004, 8.516], [-2.072, 8.03, 8.482], [-6.021, 12.012, 8.557], [-2.037, 4.011, 8.516], [-8.106, 12.018, 9.891], [3.988, 3.995, 9.914], [0.039, 3.996, 9.851], [-4.102, 4.048, 9.894], [-7.99, 7.982, 9.979], [-4.042, 8.008, 9.97], [-8.065, 14.013, 11.314], [0.02, 2.018, 11.3], [-0.049, 6.009, 11.23], [-8.063, 10.032, 11.326], [-4.032, 9.989, 11.433], [-4.071, 6.001, 11.385], [-2.046, 2.551, 12.865], [-6.072, 13.572, 13.02], [-6.107, 10.495, 13.096], [-1.981, 5.562, 13.024], [-10.038, 14.035, 13.108], [-2.03, 9.863, 13.242], [1.463, 4.502, 14.857], [-6.806, 8.163, 14.517], [-10.129, 11.787, 14.568], [-1.616, 7.635, 14.804], [-0.837, 2.265, 16.244], [-7.142, 13.459, 15.762], [-4.212, 10.229, 16.159], [-4.284, 7.575, 15.551], [-1.098, 5.013, 15.775], [-7.354, 10.728, 15.616], [2.136, 2.092, 16.186], [-4.756, 12.754, 16.831], [4.238, 3.864, 16.98], [0.623, 7.287, 16.753], [-1.602, 9.428, 17.085], [-8.399, 12.162, 17.944], [0.675, 3.072, 18.534], [-2.505, 5.974, 18.261], [-5.428, 8.987, 18.332], [1.07, 0.422, 19.615], [-1.624, 3.792, 19.917], [-4.965, 6.736, 19.958], [-8.011, 9.65, 19.402], [3.096, 2.417, 19.713], [0.315, 5.821, 19.095], [-2.782, 8.481, 19.42], [-5.903, 11.564, 19.301], [-6.432, 13.907, 20.952], [2.535, 5.083, 20.8], [-0.274, 8.091, 20.723], [-3.605, 10.831, 20.746], [1.874, 0.836, 22.304], [-1.144, 4.546, 22.544], [-4.575, 8.257, 22.327], [-7.591, 11.156, 21.803]]}}, {"contact_face": "(10-10)", "contact_strains_percent": [4.8, -5.8], "area_angstrom2": 96.5, "formula": "As54Au25Ga48Sn31", "electron_barrier_eV": 0.58, "hole_barrier_eV": 0.65, "interface_energy_J_per_m2": 0.74, "k_mesh": [4, 4, 1], "largest_force_eV_per_angstrom": 0.077, "relaxation_settled": true, "thickest_mixed_layer_angstrom": 0.0, "contact_atoms": 56, "contact_atoms_over_3.6_angstrom_from_the_semiconductors": 44, "structure_from_the_learned_potential": {"lattice_angstrom": [[4.01, 8.019, 0.0], [-8.019, 8.019, 0.0], [-0.091, 0.138, 38.69]], "species": ["Au", "Au", "Au", "Au", "Au", "Au", "Sn", "Au", "Au", "Sn", "Sn", "Sn", "Sn", "Sn", "Sn", "As", "As", "As", "As", "As", "As", "Ga", "Ga", "Ga", "Ga", "Ga", "Ga", "As", "As", "As", "As", "As", "As", "Ga", "Ga", "Ga", "Ga", "Ga", "Ga", "As", "As", "As", "As", "As", "As", "Ga", "Ga", "Ga", "Ga", "Ga", "Ga", "As", "As", "As", "As", "As", "As", "Ga", "Ga", "Ga", "Ga", "Ga", "Ga", "As", "As", "As", "As", "As", "As", "Ga", "Ga", "Ga", "Ga", "Ga", "Ga", "As", "As", "As", "As", "As", "As", "Ga", "Ga", "Ga", "Ga", "Ga", "Ga", "As", "As", "As", "As", "As", "As", "Ga", "Ga", "Ga", "Ga", "Ga", "Ga", "As", "As", "As", "As", "As", "As", "Ga", "Ga", "Ga", "Ga", "Ga", "Ga", "As", "As", "As", "As", "As", "As", "Sn", "Sn", "Sn", "Sn", "Sn", "Sn", "Sn", "Au", "Au", "Au", "Sn", "Au", "Au", "Au", "Au", "Au", "Au", "Sn", "Sn", "Sn", "Sn", "Sn", "Sn", "Sn", "Sn", "Au", "Au", "Au", "Au", "Au", "Au", "Au", "Au", "Sn", "Sn", "Sn", "Sn", "Sn", "Sn", "Sn", "Sn"], "cartesian_positions_angstrom": [[-0.582, 2.223, -15.483], [2.28, 5.966, -16.192], [-3.174, 8.941, -15.859], [-0.499, 5.041, -15.859], [-5.674, 7.339, -14.759], [-3.142, 6.022, -15.52], [-1.636, 12.531, -14.75], [1.698, 3.756, -14.588], [1.524, 8.309, -14.683], [4.012, 8.055, -13.413], [-3.481, 7.955, -13.137], [-4.089, 12.03, -13.196], [-3.462, 4.011, -12.893], [-0.446, 8.034, -12.923], [-0.502, 4.012, -13.01], [-4.062, 14.084, -11.487], [-3.939, 6.049, -11.278], [-0.003, 1.913, -11.431], [-3.966, 10.012, -11.442], [-0.054, 6.003, -11.277], [0.013, 10.014, -11.234], [-6.068, 6.034, -10.012], [-6.01, 10.011, -10.014], [2.027, 5.997, -9.962], [-2.001, 6.023, -9.804], [2.067, 9.933, -9.902], [-2.038, 10.086, -9.899], [-6.019, 8.024, -8.56], [-6.01, 12.0, -8.561], [-1.997, 3.959, -8.505], [-2.022, 12.084, -8.519], [-2.009, 8.066, -8.483], [2.008, 7.963, -8.493], [-4.009, 4.009, -7.094], [0.014, 3.997, -7.099], [-4.026, 12.031, -7.095], [-4.024, 8.026, -7.092], [-8.006, 8.017, -7.094], [-0.004, 8.02, -7.072], [0.008, 2.0, -5.674], [0.002, 6.001, -5.673], [-0.002, 10.027, -5.669], [-4.011, 6.016, -5.679], [-4.016, 10.026, -5.68], [-4.008, 14.034, -5.674], [-6.015, 6.015, -4.253], [-6.015, 10.024, -4.253], [2.005, 6.015, -4.253], [-2.005, 2.005, -4.253], [-2.005, 6.015, -4.253], [-2.005, 10.024, -4.253], [-6.015, 8.019, -2.835], [2.005, 4.01, -2.835], [2.005, 8.019, -2.835], [-2.005, 4.01, -2.835], [-2.005, 8.019, -2.835], [-2.005, 12.029, -2.835], [-4.01, 4.01, -1.418], [-4.01, 8.019, -1.418], [-4.01, 12.029, -1.418], [0.0, 0.0, -1.418], [0.0, 4.01, -1.418], [0.0, 8.019, -1.418], [-4.01, 6.015, 0.0], [-4.01, 10.024, 0.0], [-4.01, 14.034, 0.0], [0.0, 2.005, 0.0], [0.0, 6.015, 0.0], [0.0, 10.024, 0.0], [-2.005, 2.005, 1.418], [-2.005, 6.015, 1.418], [-2.005, 10.024, 1.418], [-6.015, 6.015, 1.418], [-6.015, 10.024, 1.418], [2.005, 6.015, 1.418], [-2.005, 4.01, 2.835], [-2.005, 8.019, 2.835], [-2.005, 12.029, 2.835], [-6.015, 8.019, 2.835], [2.005, 4.01, 2.835], [2.005, 8.019, 2.835], [0.0, 0.0, 4.253], [0.0, 4.01, 4.253], [0.0, 8.019, 4.253], [-4.01, 4.01, 4.253], [-4.01, 8.019, 4.253], [-4.01, 12.029, 4.253], [-0.008, 2.014, 5.665], [0.003, 6.013, 5.683], [-0.002, 10.026, 5.674], [-4.004, 6.008, 5.674], [-4.002, 10.032, 5.665], [-4.015, 14.028, 5.681], [-6.014, 10.055, 7.062], [-2.007, 2.003, 7.087], [-2.002, 14.015, 7.083], [-2.008, 10.027, 7.09], [-2.002, 6.014, 7.099], [2.005, 6.013, 7.108], [-6.008, 8.036, 8.444], [2.016, 8.031, 8.518], [-2.028, 8.025, 8.502], [-2.015, 3.996, 8.537], [-1.972, 12.02, 8.546], [1.997, 4.0, 8.554], [-0.018, 8.052, 9.887], [-7.96, 8.037, 9.884], [-3.995, 12.013, 9.936], [-4.058, 8.003, 9.883], [-3.981, 4.028, 10.004], [-0.026, 3.998, 9.968], [-3.946, 14.056, 11.296], [-0.064, 6.061, 11.307], [0.009, 9.989, 11.418], [-4.006, 9.977, 11.342], [-4.06, 6.066, 11.375], [0.037, 1.965, 11.401], [2.021, 6.416, 12.898], [-2.025, 6.515, 13.087], [2.041, 9.345, 13.042], [-2.022, 9.544, 13.121], [-2.062, 13.896, 13.224], [-5.942, 9.997, 13.175], [-3.686, 4.29, 14.688], [-3.019, 11.673, 14.633], [2.267, 4.324, 14.514], [-5.87, 7.952, 14.898], [-0.382, 4.443, 15.161], [-0.978, 9.898, 15.772], [-3.826, 6.377, 16.505], [1.928, 10.164, 15.609], [-4.008, 13.976, 15.997], [-5.344, 10.355, 16.395], [-0.951, 7.007, 15.886], [-1.689, 12.408, 17.124], [-3.082, 8.936, 17.195], [0.005, 2.351, 17.432], [1.717, 7.478, 16.447], [-1.632, 5.961, 18.385], [0.544, 10.044, 18.157], [-4.933, 11.972, 18.616], [-6.259, 7.698, 17.694], [-1.934, 8.582, 19.785], [-3.879, 4.484, 19.351], [3.284, 6.894, 18.749], [0.69, 1.157, 20.096], [-4.574, 9.482, 19.751], [-2.645, 13.103, 19.68], [0.572, 7.491, 19.322], [-1.282, 3.363, 19.645], [-4.237, 6.874, 20.66], [-1.949, 11.036, 21.414], [0.877, 4.901, 20.34], [2.23, 8.694, 21.175], [-0.755, 7.822, 22.268], [-2.938, 3.647, 22.001], [-3.308, 14.732, 21.736], [-5.882, 9.869, 22.37]]}, "structure_relaxed_in_r2scan": {"lattice_angstrom": [[4.01, 8.019, 0.0], [-8.019, 8.019, 0.0], [-0.158, 0.042, 38.7]], "species": ["Au", "Au", "Au", "Au", "Au", "Au", "Sn", "Au", "Au", "Sn", "Sn", "Sn", "Sn", "Sn", "Sn", "As", "As", "As", "As", "As", "As", "Ga", "Ga", "Ga", "Ga", "Ga", "Ga", "As", "As", "As", "As", "As", "As", "Ga", "Ga", "Ga", "Ga", "Ga", "Ga", "As", "As", "As", "As", "As", "As", "Ga", "Ga", "Ga", "Ga", "Ga", "Ga", "As", "As", "As", "As", "As", "As", "Ga", "Ga", "Ga", "Ga", "Ga", "Ga", "As", "As", "As", "As", "As", "As", "Ga", "Ga", "Ga", "Ga", "Ga", "Ga", "As", "As", "As", "As", "As", "As", "Ga", "Ga", "Ga", "Ga", "Ga", "Ga", "As", "As", "As", "As", "As", "As", "Ga", "Ga", "Ga", "Ga", "Ga", "Ga", "As", "As", "As", "As", "As", "As", "Ga", "Ga", "Ga", "Ga", "Ga", "Ga", "As", "As", "As", "As", "As", "As", "Sn", "Sn", "Sn", "Sn", "Sn", "Sn", "Sn", "Au", "Au", "Au", "Sn", "Au", "Au", "Au", "Au", "Au", "Au", "Sn", "Sn", "Sn", "Sn", "Sn", "Sn", "Sn", "Sn", "Au", "Au", "Au", "Au", "Au", "Au", "Au", "Au", "Sn", "Sn", "Sn", "Sn", "Sn", "Sn", "Sn", "Sn"], "cartesian_positions_angstrom": [[-0.599, 2.281, -15.431], [2.366, 5.999, -16.139], [-3.161, 9.016, -15.813], [-0.463, 5.113, -15.955], [-5.648, 7.359, -14.752], [-3.156, 6.121, -15.628], [-1.621, 12.535, -14.739], [1.656, 3.788, -14.575], [1.557, 8.339, -14.642], [4.032, 8.06, -13.401], [-3.516, 7.948, -13.06], [-4.098, 12.027, -13.206], [-3.492, 3.965, -12.868], [-0.457, 8.034, -12.908], [-0.539, 3.991, -12.974], [-4.051, 14.08, -11.487], [-3.948, 6.012, -11.246], [-0.015, 1.904, -11.402], [-3.978, 10.032, -11.415], [-0.049, 5.998, -11.273], [-0.002, 9.999, -11.205], [-6.076, 6.019, -10.009], [-6.014, 10.009, -10.005], [2.041, 5.991, -9.974], [-1.997, 6.01, -9.805], [2.059, 9.917, -9.891], [-2.05, 10.086, -9.885], [-6.021, 8.016, -8.554], [-6.007, 12.003, -8.551], [-1.988, 3.948, -8.489], [-2.025, 12.082, -8.499], [-2.013, 8.057, -8.471], [2.009, 7.948, -8.474], [-4.008, 4.004, -7.094], [0.018, 3.988, -7.094], [-4.027, 12.031, -7.092], [-4.031, 8.02, -7.093], [-8.001, 8.005, -7.092], [-0.005, 8.016, -7.068], [0.007, 1.991, -5.67], [0.001, 5.999, -5.671], [-0.001, 10.026, -5.665], [-4.012, 6.013, -5.675], [-4.017, 10.025, -5.672], [-4.009, 14.029, -5.666], [-6.015, 6.015, -4.253], [-6.015, 10.024, -4.253], [2.005, 6.015, -4.253], [-2.005, 2.005, -4.253], [-2.005, 6.015, -4.253], [-2.005, 10.024, -4.253], [-6.015, 8.019, -2.835], [2.005, 4.01, -2.835], [2.005, 8.019, -2.835], [-2.005, 4.01, -2.835], [-2.005, 8.019, -2.835], [-2.005, 12.029, -2.835], [-4.01, 4.01, -1.418], [-4.01, 8.019, -1.418], [-4.01, 12.029, -1.418], [0.0, 0.0, -1.418], [0.0, 4.01, -1.418], [0.0, 8.019, -1.418], [-4.01, 6.015, 0.0], [-4.01, 10.024, 0.0], [-4.01, 14.034, 0.0], [0.0, 2.005, 0.0], [0.0, 6.015, 0.0], [0.0, 10.024, 0.0], [-2.005, 2.005, 1.418], [-2.005, 6.015, 1.418], [-2.005, 10.024, 1.418], [-6.015, 6.015, 1.418], [-6.015, 10.024, 1.418], [2.005, 6.015, 1.418], [-2.005, 4.01, 2.835], [-2.005, 8.019, 2.835], [-2.005, 12.029, 2.835], [-6.015, 8.019, 2.835], [2.005, 4.01, 2.835], [2.005, 8.019, 2.835], [0.0, 0.0, 4.253], [0.0, 4.01, 4.253], [0.0, 8.019, 4.253], [-4.01, 4.01, 4.253], [-4.01, 8.019, 4.253], [-4.01, 12.029, 4.253], [-0.003, 2.011, 5.664], [0.007, 6.011, 5.679], [0.001, 10.026, 5.668], [-4.005, 6.008, 5.671], [-4.008, 10.034, 5.663], [-4.014, 14.026, 5.676], [-6.015, 10.051, 7.07], [-2.004, 2.0, 7.085], [-2.002, 14.009, 7.083], [-2.006, 10.032, 7.081], [-2.001, 6.006, 7.094], [2.008, 6.013, 7.112], [-6.01, 8.029, 8.436], [2.02, 8.031, 8.515], [-2.024, 8.028, 8.479], [-2.01, 3.993, 8.52], [-1.982, 12.016, 8.534], [2.003, 4.002, 8.544], [-0.022, 8.054, 9.879], [-7.957, 8.036, 9.895], [-3.991, 12.018, 9.948], [-4.048, 8.001, 9.878], [-3.986, 4.022, 9.986], [-0.022, 3.992, 9.958], [-3.933, 14.056, 11.306], [-0.07, 6.057, 11.282], [0.002, 9.99, 11.4], [-4.005, 9.975, 11.335], [-4.067, 6.052, 11.342], [0.043, 1.977, 11.39], [2.003, 6.438, 12.866], [-2.031, 6.502, 13.076], [2.044, 9.38, 13.034], [-2.03, 9.523, 13.1], [-2.038, 13.83, 13.221], [-5.948, 10.011, 13.171], [-3.661, 4.336, 14.717], [-3.118, 11.632, 14.614], [2.227, 4.37, 14.525], [-5.901, 7.935, 14.857], [-0.421, 4.544, 15.215], [-1.035, 9.988, 15.731], [-3.837, 6.404, 16.558], [1.963, 10.2, 15.607], [-3.935, 13.997, 15.993], [-5.313, 10.355, 16.36], [-0.925, 7.134, 15.952], [-1.751, 12.437, 17.124], [-3.061, 8.966, 17.273], [0.08, 2.484, 17.442], [1.797, 7.528, 16.38], [-1.606, 5.895, 18.376], [0.504, 10.006, 18.063], [-4.911, 11.952, 18.631], [-6.243, 7.792, 17.689], [-1.878, 8.515, 19.79], [-3.837, 4.423, 19.276], [3.307, 6.788, 18.679], [0.633, 1.053, 20.064], [-4.575, 9.515, 19.854], [-2.609, 13.08, 19.711], [0.627, 7.451, 19.155], [-1.219, 3.32, 19.777], [-4.245, 6.834, 20.542], [-2.003, 10.974, 21.42], [0.936, 4.962, 20.361], [2.166, 8.658, 21.18], [-0.818, 7.836, 22.337], [-2.981, 3.624, 21.996], [-3.342, 14.731, 21.734], [-5.929, 9.818, 22.388]]}}], "notes_on_the_results": {"notes": ["in cells 2 and 3 the two interfaces together are rich in the semiconductor's anions, as the search could choose among a face's endings and add atoms; a real contact with fewer to draw on could have another barrier", "the search could add or remove atoms at the chemical potentials given, as if from a reservoir, and the interface energy includes what that gained; had the two crystals been their only source, with pure elements left over, the same cells would give 0.96 J/m², or less if those elements reacted in turn", "the calculated gap is 0.2 to 0.4 eV narrower than the measured one"]}, "run_times": ["structure search with the learned potential PET-MAD, 3 runs (134 to 158 atoms): 608 to 867 s each on 16 vCPUs (AMD EPYC).", "r²SCAN relaxation in our DFT code, 3 runs (134 to 158 atoms): 189 to 624 s each on 16 vCPUs (AMD EPYC, Intel Xeon).", "r²SCAN single point in our DFT code (134 atoms): 335 s on 60 vCPUs (AMD EPYC).", "r²SCAN single point in our DFT code, 2 runs (158 atoms): 176 to 194 s each on 60 vCPUs (AMD EPYC)."]}